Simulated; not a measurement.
{"formula": "Ca2LaNbO6", "space_group": "Pc", "property": "point defect", "of": {"defect": "La on Ca's site", "site": ["Ca", "2a", 0, 0.1942, 0]}, "method": {"name": "HSE06 supercell at one k-point, with the atoms held where r²SCAN left them after a search in PBEsol, and corrected for its size", "program": "VASP 6.6.1, with our DFT code for the band gap and the permittivities, and pydefect 0.10.1 for the correction"}, "notes": ["Charges from +1 to −1 were calculated, in a supercell of 80 atoms whose images lie 11.3 Å apart. There, at one mean-value k-point, away from Γ, VASP relaxed eleven defect structures with PBEsol, and then, with r²SCAN, the best at each charge that the defect held. A relaxation stops, often at its first step in the second functional, once it is predicted to gain under 4 meV more in the first or 8 meV in the second, and that gain is counted. One that runs out of steps may have up to 50 meV left. The size correction (after Kumagai and Oba) uses a static permittivity of 25 to 46 by axis. Of two sites it is on the one that is lowest at a charge of +1, by 0.91 eV in PBEsol. Its other charges were started only there, and on another site its levels may differ.", "Only the nearest neighbours are listed, so longer bonds may be left out.", "In such a compound of Nb, HSE06's gap may be too wide as well as too narrow, and the levels' depths err with it.", "The remaining notes are on the crystal's structure and ground state.", "In a wide-gap oxide of Ti, V, Nb, Ta, Mo or W, the gap in r²SCAN is typically 0 to 15% below the measured edge of absorption, by our tests."], "caution": "Some of these results are doubtful; see the notes after them.", "values": {"host_band_gap_eV": 5.1, "stable_charges": [1, 0], "further_charges_may_be_stable": true, "transition_levels": [{"charges": "+1/0", "above_valence_band_eV": 4.39, "below_conduction_band_eV": 0.71}]}, "structure": {"cell": {"a": 5.658, "b": 5.903, "c": 9.924, "beta": 124.66}, "sites": [["Ca", "2a", 0, 0.1942, 0], ["Ca", "2a", 0.2284, 0.2478, 0.7461], ["La", "2a", 0.461, 0.3036, 0.4913], ["Nb", "2a", 0.7265, 0.2474, 0.2437], ["O", "2a", 0.0674, 0.0676, 0.2998], ["O", "2a", 0.3893, 0.4273, 0.1934], ["O", "2a", 0.4823, 0.0314, 0.6762], ["O", "2a", 0.617, 0.2978, 0.0165], ["O", "2a", 0.8454, 0.1949, 0.4751], ["O", "2a", 0.9694, 0.4706, 0.8139]], "relaxed_in": "r²SCAN", "starting_structure": "a guess, made by putting other elements into another crystal's structure, and relaxing or resizing it with learned potentials"}, "ground_state": {"method": "r²SCAN", "program": "our DFT code", "energy_above_hull_meV_per_atom": 0, "magnetic_order": "none"}, "notes_on_the_results": {"notes": ["VASP then ran HSE06 on three of the defect's structures and on the perfect cell, with the atoms held. Those are the states that were stable in r²SCAN or might become so, with any other spin that lay lowest in PBEsol but that neither of the two could hold, and the hybrid hasn't tested any other charge. The valence-band top is the perfect cell's highest level, moved by r²SCAN's step from its k-point to the true top, and the gap of 5.1 eV is HSE06's by our DFT code.", "As the Fermi level rises through the gap, the defect's charge goes from +1 to 0. (+1/0) lies 4.39 eV above the valence-band top and 0.71 eV below the conduction-band bottom. No negative state was found to be stable in the gap (but no starting structure put a second electron into the first one's distortion).", "Counting from the valence-band top, the study from r²SCAN's energies, in the same gap, has (+1/0) at 4.22 eV. That study's energy at a charge of 0 isn't plain r²SCAN's, whose self-interaction tends to spread a carrier. The trapped electron's energy is taken from its orbital, as calculated in the same structure without that carrier.", "At a charge of +1, it has 8 O at 2.37 to 2.83 Å, where Ca had 8 O at 2.35 to 3.02 Å. At a charge of 0, with one unpaired electron and 83% of the atoms' spin on one Nb, it has 8 O at 2.39 to 2.82 Å, where Ca had 8 O at 2.35 to 3.02 Å.", "With self-interaction taken out, the study in r²SCAN traps an electron 0.88 eV from the conduction-band bottom, at a charge of 0. Methods can differ by half an eV or more on such a carrier, even on one structure.", "Where La has a partly filled d or f shell, its levels are less sure, since its structures and spins come from semilocal functionals, and a hybrid too can misplace such a shell. At a charge of −1 the extra electrons spread widely from each of the search's usual starting structures that settled in PBEsol, whose conduction band lies too low. So four distorted starting structures were relaxed again at a k-point where that band lies 0.11 eV higher. None gave a settled structure with those electrons localised in the gap. A DX centre isn't ruled out."], "on_the_method": {"known_error": "This sort of defect wasn't checked systematically, but donors' levels deeper than 0.1 eV were 0.3 eV from measured ones on average, and anion vacancies' 0.5 eV."}}, "run_times": {"this_property": ["Our DFT code, r²SCAN single point (20 atoms, 36 k-points): 14 s on 4 vCPUs (AMD EPYC).", "Our DFT code, HSE06 single point with band energies (20 atoms, 24 k-points, bands at 3 k-points): 99 s on 16 vCPUs (AMD EPYC).", "Our DFT code, r²SCAN single point with band energies (20 atoms, 80 k-points, bands at 4 k-points): 27 s on 4 vCPUs (AMD EPYC).", "Our DFT code, r²SCAN DFPT Γ-point phonons, permittivity and Born charges with their ground state (20 atoms, 36 k-points, further k-points of its own for the field's response): 48 s on 16 vCPUs (AMD EPYC).", "pydefect, finite-size charge corrections, 20 runs: 2 to 4 s each on 4 vCPUs, summing to 58 s.", "Its runs, timed or not, include those on the perfect crystal, and the semilocal search for the defect's structures."]}}